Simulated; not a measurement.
{"formula": "Ca3AlN", "space_group": "Pm-3m", "property": "orbital make-up of the electronic states", "method": {"name": "r²SCAN, with Löwdin's projections of the states", "program": "our DFT code", "known_error": "In our tests on 61 crystals, our DFT code and VASP agreed within 0.05 eV on a centre and 1 point on a share nine times in ten, but another choice of orbitals often changes a share by 10 to 60% of itself, and typically moves a centre by 0.1 eV, or by 0.3 for an early metal's d and 0.7 for a metal's p."}, "notes": ["Our DFT code projects the states on free atoms' orbitals, made orthogonal by Löwdin's method, and our own script averages over energy, so counts and shares are approximate."], "structure": {"cell": {"a": 4.894}, "sites": [["Ca", "3c", 0, 0.5, 0.5], ["Al", "1a", 0, 0, 0], ["N", "1b", 0.5, 0.5, 0.5]], "relaxed_in": "r²SCAN", "starting_structure": "a calculated one from the Alexandria database"}, "values": {"filled_shells": null, "shares_at_the_fermi_level_percent": null}, "ground_state": {"method": "r²SCAN", "program": "our DFT code", "energy_above_hull_meV_per_atom": 78, "magnetic_order": "none"}, "notes_on_the_results": {"notes": ["A run for this analysis departs from the ground state's: a moment differs by 0.22 μB. So one of the two isn't converged, or they are in different states. For that reason its figures, which follow, don't count as the crystal's values. Filled states per atom, of the shells that this analysis covers, with their centre, and in brackets their mean energies around the 10% and the 90% mark: Al 3p, 3.1 electrons at −0.81 eV (−2.23 to −0.14); N 2p, 4.9 electrons at −1.59 eV (−2.44 to −0.78). Energies are from the Fermi level, and states are counted down to −12 eV. A shell may have gaps between its marks, and a little weight in a distant band can pull either one far out.", "A run for this analysis departs from the ground state's: a moment differs by 0.22 μB. So one of the two isn't converged, or they are in different states. For that reason its figures, which follow, don't count as the crystal's values. States at the Fermi level, per eV and per atom of each element: Ca 3d 0.365, Al 3p 1.533 and N 2p 0.207. So the states there are 37% Ca 3d, 51% Al 3p, 7% N 2p and 5% in other orbitals. The d shell of Ca is wide enough to take in part of its neighbours' states, so its share can be too high. All the states, of both spins, per eV and atom: 0.599 at the Fermi level. Below it they average 0.620 over 0.3 eV and 0.773 over 1.5 eV, and above it 0.713 and 0.280. Within 1.5 eV of the Fermi level, and averaged over about 0.1 eV, that density is highest (0.96) at −1.10 eV, and stays above half of that from −2.63 to +0.47 eV, which reaches beyond those 1.5 eV. It is lowest (0.024) at +1.05 eV."]}, "run_times": {"this_property": ["Our DFT code, r²SCAN single point with density of states, 4 runs (5 atoms, 14×14×14 k-mesh for the density of states, spin-polarised): from 19 s (7×7×7 k-mesh) to 33 s (11×11×11 k-mesh) on 4 vCPUs (AMD EPYC), summing to 1.7 min.", "Of these, the runs added for the analysis of the shells (methods run: r²SCAN) used 3.5 vCPU-minutes.", "Of these, the runs added for the analysis of the Fermi level (methods run: r²SCAN) used 3.5 vCPU-minutes.", "A calculation may also rest on runs that weren't added for it."]}}